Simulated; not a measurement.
{"series": "Ions by the loss of CF3 from Te(CF3)X, in the gas", "what_changes": "the ligand X", "about": "These values are gathered from the members' own records, and the series may have further members that aren't given here. A pair of members is compared in the methods that have both. The methods disagree on it if two put it in opposite orders, each by more than any stated margin, and it's otherwise too close to tell if one is within that margin. Signs are counted likewise. A percentage is null where the mean size is within the margin. Agreement between methods doesn't show that they're right.", "quantities": [{"quantity": "the threshold at 0 K of dissociative attachment, with the electron on what is lost, in eV", "methods_and_checks": ["A threshold is the least energy that an electron has to bring for the parts at rest, with no barrier or resonance calculated, and a negative one means that the step gives out energy. Single points in PySCF, in a triple-zeta basis with diffuse functions (quadruple zeta for CCSD(T)), on ωB97X-D3(BJ) structures, with a shared spin–orbit shift and, unless the value is vertical, zero-point energy. A member may never have been made. Each ion has the lowest form that any start reached. Other isomers weren't searched for, and may lie lower. Thresholds of attachment aren't checked against measurements."], "members": [{"member": "e⁻ + TeH(CF3) → TeH + CF3⁻ (X = H)", "ωB97M-V": 0.35, "PBE0-D3(BJ)": 0.58, "r²SCAN-D4": 0.52, "B2GP-PLYP-D3(BJ)": 0.42, "CCSD(T)": 0.38}, {"member": "e⁻ + TeMe(CF3) → TeMe + CF3⁻ (X = Me)", "ωB97M-V": 0.43, "PBE0-D3(BJ)": 0.65, "r²SCAN-D4": 0.59, "B2GP-PLYP-D3(BJ)": 0.5, "CCSD(T)": 0.47}, {"member": "e⁻ + Te(CF3)2 → Te(CF3) + CF3⁻ (X = CF3, trifluoromethyl)", "ωB97M-V": 0.35, "PBE0-D3(BJ)": 0.58, "r²SCAN-D4": 0.53, "B2GP-PLYP-D3(BJ)": 0.41, "CCSD(T)": 0.38}, {"member": "e⁻ + Te(CF3)Cl → TeCl + CF3⁻ (X = Cl)", "ωB97M-V": 0.26, "PBE0-D3(BJ)": 0.48, "r²SCAN-D4": 0.42, "B2GP-PLYP-D3(BJ)": 0.33, "CCSD(T)": 0.31}], "agreement": {"margin": 0.05, "all methods": {"on_each_member's_sign": {"agree": 4, "disagree": 0}, "on_each_pair's_order": {"agree": 5, "disagree": 0, "too_close_to_tell": 1}}, "PBE0-D3(BJ) against ωB97M-V": {"on_each_member's_sign": {"agree": 4, "disagree": 0}, "on_each_pair's_order": {"agree": 5, "disagree": 0, "too_close_to_tell": 1}, "mean_difference": 0.225, "mean_absolute_difference_as_percent_of_the_mean_size": 64.7, "mean_absolute_difference_in_changes_between_members_as_percent_of_their_mean_size": 7.8}, "r²SCAN-D4 against ωB97M-V": {"on_each_member's_sign": {"agree": 4, "disagree": 0}, "on_each_pair's_order": {"agree": 5, "disagree": 0, "too_close_to_tell": 1}, "mean_difference": 0.168, "mean_absolute_difference_as_percent_of_the_mean_size": 48.2, "mean_absolute_difference_in_changes_between_members_as_percent_of_their_mean_size": 13.7}, "B2GP-PLYP-D3(BJ) against ωB97M-V": {"on_each_member's_sign": {"agree": 4, "disagree": 0}, "on_each_pair's_order": {"agree": 5, "disagree": 0, "too_close_to_tell": 1}, "mean_difference": 0.0675, "mean_absolute_difference_as_percent_of_the_mean_size": 19.4, "mean_absolute_difference_in_changes_between_members_as_percent_of_their_mean_size": 5.9}, "CCSD(T) against ωB97M-V": {"on_each_member's_sign": {"agree": 4, "disagree": 0}, "on_each_pair's_order": {"agree": 5, "disagree": 0, "too_close_to_tell": 1}, "mean_difference": 0.0375, "mean_absolute_difference_as_percent_of_the_mean_size": 10.8, "mean_absolute_difference_in_changes_between_members_as_percent_of_their_mean_size": 13.7}}}, {"quantity": "the threshold at 0 K of dissociative ionisation, in eV", "methods_and_checks": ["A threshold is the least energy that an electron has to bring for the parts at rest, with no barrier or resonance calculated, and a negative one means that the step gives out energy. Single points in PySCF, in a triple-zeta basis with diffuse functions (quadruple zeta for CCSD(T)), on ωB97X-D3(BJ) structures, with a shared spin–orbit shift and, unless the value is vertical, zero-point energy. A member may never have been made. Each ion has the lowest form that any start reached. Other isomers weren't searched for, and may lie lower. The check that follows covers only the members that are marked as within it. On 16 measured thresholds of dissociative ionisation (of halomethanes, three hydrides and three carbonyls), ωB97M-V is off by a mean of 0.25 eV (2.1%), which passes the limit of 3% that was set beforehand, as do its trends."], "members": [{"member": "e⁻ + TeH(CF3) → TeH⁺ + CF3 + 2 e⁻ (X = H)", "ωB97M-V": 11.25, "PBE0-D3(BJ)": 11.14, "r²SCAN-D4": 11.08, "B2GP-PLYP-D3(BJ)": 11.06, "CCSD(T)": 11.15}, {"member": "e⁻ + TeMe(CF3) → TeMe⁺ + CF3 + 2 e⁻ (X = Me)", "ωB97M-V": 10.64, "PBE0-D3(BJ)": 10.47, "r²SCAN-D4": 10.4, "B2GP-PLYP-D3(BJ)": 10.46, "CCSD(T)": 10.57}, {"member": "e⁻ + Te(CF3)2 → Te(CF3)⁺ + CF3 + 2 e⁻ (X = CF3, trifluoromethyl)", "ωB97M-V": 11.46, "PBE0-D3(BJ)": 11.25, "r²SCAN-D4": 11.19, "B2GP-PLYP-D3(BJ)": 11.28, "CCSD(T)": 11.37}, {"member": "e⁻ + Te(CF3)Cl → TeCl⁺ + CF3 + 2 e⁻ (X = Cl)", "ωB97M-V": 10.98, "PBE0-D3(BJ)": 10.81, "r²SCAN-D4": 10.71, "B2GP-PLYP-D3(BJ)": 10.8, "CCSD(T)": 10.92}], "agreement": {"margin": 0.05, "all methods": {"on_each_member's_sign": {"agree": 4, "disagree": 0}, "on_each_pair's_order": {"agree": 6, "disagree": 0}}, "PBE0-D3(BJ) against ωB97M-V": {"on_each_member's_sign": {"agree": 4, "disagree": 0}, "on_each_pair's_order": {"agree": 6, "disagree": 0}, "mean_difference": -0.165, "mean_absolute_difference_as_percent_of_the_mean_size": 1.5, "mean_absolute_difference_in_changes_between_members_as_percent_of_their_mean_size": 11.0}, "r²SCAN-D4 against ωB97M-V": {"on_each_member's_sign": {"agree": 4, "disagree": 0}, "on_each_pair's_order": {"agree": 6, "disagree": 0}, "mean_difference": -0.238, "mean_absolute_difference_as_percent_of_the_mean_size": 2.1, "mean_absolute_difference_in_changes_between_members_as_percent_of_their_mean_size": 12.1}, "B2GP-PLYP-D3(BJ) against ωB97M-V": {"on_each_member's_sign": {"agree": 4, "disagree": 0}, "on_each_pair's_order": {"agree": 6, "disagree": 0}, "mean_difference": -0.183, "mean_absolute_difference_as_percent_of_the_mean_size": 1.6, "mean_absolute_difference_in_changes_between_members_as_percent_of_their_mean_size": 1.1}, "CCSD(T) against ωB97M-V": {"on_each_member's_sign": {"agree": 4, "disagree": 0}, "on_each_pair's_order": {"agree": 6, "disagree": 0}, "mean_difference": -0.08, "mean_absolute_difference_as_percent_of_the_mean_size": 0.7, "mean_absolute_difference_in_changes_between_members_as_percent_of_their_mean_size": 5.1}}}, {"quantity": "the threshold at 0 K of dissociative attachment, with the electron on what remains, in eV", "methods_and_checks": ["A threshold is the least energy that an electron has to bring for the parts at rest, with no barrier or resonance calculated, and a negative one means that the step gives out energy. Single points in PySCF, in a triple-zeta basis with diffuse functions (quadruple zeta for CCSD(T)), on ωB97X-D3(BJ) structures, with a shared spin–orbit shift and, unless the value is vertical, zero-point energy. A member may never have been made. Each ion has the lowest form that any start reached. Other isomers weren't searched for, and may lie lower. Thresholds of attachment aren't checked against measurements."], "members": [{"member": "e⁻ + TeH(CF3) → TeH⁻ + CF3 (X = H)", "ωB97M-V": 0.21, "PBE0-D3(BJ)": 0.09, "r²SCAN-D4": 0.03, "B2GP-PLYP-D3(BJ)": 0.14, "CCSD(T)": 0.15}, {"member": "e⁻ + TeMe(CF3) → TeMe⁻ + CF3 (X = Me)", "ωB97M-V": 0.65, "PBE0-D3(BJ)": 0.54, "r²SCAN-D4": 0.48, "B2GP-PLYP-D3(BJ)": 0.56, "CCSD(T)": 0.57}, {"member": "e⁻ + Te(CF3)2 → Te(CF3)⁻ + CF3 (X = CF3, trifluoromethyl)", "ωB97M-V": -0.42, "PBE0-D3(BJ)": -0.47, "r²SCAN-D4": -0.52, "B2GP-PLYP-D3(BJ)": -0.5, "CCSD(T)": -0.49}, {"member": "e⁻ + Te(CF3)Cl → TeCl⁻ + CF3 (X = Cl)", "ωB97M-V": -0.21, "PBE0-D3(BJ)": -0.28, "r²SCAN-D4": -0.31, "B2GP-PLYP-D3(BJ)": -0.28, "CCSD(T)": -0.25}], "agreement": {"margin": 0.05, "all methods": {"on_each_member's_sign": {"agree": 3, "disagree": 0, "too_close_to_tell": 1}, "on_each_pair's_order": {"agree": 6, "disagree": 0}}, "PBE0-D3(BJ) against ωB97M-V": {"on_each_member's_sign": {"agree": 4, "disagree": 0}, "on_each_pair's_order": {"agree": 6, "disagree": 0}, "mean_difference": -0.0875, "mean_absolute_difference_as_percent_of_the_mean_size": 23.5, "mean_absolute_difference_in_changes_between_members_as_percent_of_their_mean_size": 6.9}, "r²SCAN-D4 against ωB97M-V": {"on_each_member's_sign": {"agree": 3, "disagree": 0, "too_close_to_tell": 1}, "on_each_pair's_order": {"agree": 6, "disagree": 0}, "mean_difference": -0.138, "mean_absolute_difference_as_percent_of_the_mean_size": 36.9, "mean_absolute_difference_in_changes_between_members_as_percent_of_their_mean_size": 8.5}, "B2GP-PLYP-D3(BJ) against ωB97M-V": {"on_each_member's_sign": {"agree": 4, "disagree": 0}, "on_each_pair's_order": {"agree": 6, "disagree": 0}, "mean_difference": -0.0775, "mean_absolute_difference_as_percent_of_the_mean_size": 20.8, "mean_absolute_difference_in_changes_between_members_as_percent_of_their_mean_size": 1.9}, "CCSD(T) against ωB97M-V": {"on_each_member's_sign": {"agree": 4, "disagree": 0}, "on_each_pair's_order": {"agree": 6, "disagree": 0}, "mean_difference": -0.0625, "mean_absolute_difference_as_percent_of_the_mean_size": 16.8, "mean_absolute_difference_in_changes_between_members_as_percent_of_their_mean_size": 3.6}}}]}